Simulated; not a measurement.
{"title": "Selective deposition: MoF₆ [molybdenum hexafluoride] on a layer of the inhibitor SiMe₃(NMe₂) [(dimethylamino)trimethylsilane] on bare Mo(110)", "layer": {"each_molecule_binds_by": "SiMe₃(NMe₂) → SiC₅H₁₄N* + ½ H₂", "molecules_in_the_full_cell": 3, "molecules_per_nm2": 2.0, "note": "The layer is taken as given here, whether or not it would form and last at a process's temperature."}, "notation": "A star marks what is bound to the surface, and an inhibitor's group is written as its formula in square brackets.", "series": [{"series": "Selective deposition: MoF₆ [molybdenum hexafluoride] on a layer of SiMe₃(NMe₂) [(dimethylamino)trimethylsilane] on each surface", "what_changes": "the surface"}, {"series": "Selective deposition: each precursor on a layer of SiMe₃(NMe₂) [(dimethylamino)trimethylsilane] on bare Mo(110)", "what_changes": "the precursor"}, {"series": "Selective deposition: MoF₆ [molybdenum hexafluoride] on a layer of each inhibitor on bare Mo(110)", "what_changes": "the inhibitor"}], "method": {"slab": "The slab was cut from the bulk crystal, with 4 atomic layers. The lowest 2 are held at the bulk's places. Its pattern was then repeated in a wider cell. Learned potentials proposed the layer's packing. For this record DFT relaxed all but the 44 held atoms of the slab's 151 (Mo₈₈Si₃C₁₅H₄₂N₃), in a periodic cell of 12.96 by 13.34 Å at 117° (1.54 nm²) that is 25 Å high. Those atoms and that height are the full layer's.", "dft": "Plane-wave PAW DFT, with a cutoff of 570 eV (around which the plane waves fade out), a 2×2 mesh of k-points shifted from Γ by 0.5 and 0.5 of a step, Gaussian smearing of 0.2 eV and a dipole correction. Each gas is one molecule in a box, at the same cutoff. Structures were converged on r²SCAN+rVV10's own forces, to 0.05 eV/Å, or at worst 0.1, unless a doubt says otherwise, by our optimiser, in which a learned potential only chooses the next point. Each energy is then a single point with a search for lower electronic states, magnetic ones included. The values in optB88-vdW and rev-vdW-DF2 are such single points on r²SCAN+rVV10's structures, and not those methods' own minima or saddles. The values on a finer k-mesh are single points on the same structures.", "search": "The structures were proposed by the potential PET-MAD (PET-MAD-S 1.6, learned from r²SCAN without spin), with D3(BJ) added. For binding, the whole precursor was dropped on the layer from up to 32 starts, and the lowest were briefly annealed with the layer. A reaction's own start counts as bound too, unless the potential's way in to it has a hump that would hinder it. A lower start behind such a hump is noted, or listed as a reaction if it binds by over 1.8 eV. Each search's energies count from the lowest, in DFT, of a few forms of the layer alone, among them any lower one that it had itself made. These reactions were searched, unless a note says otherwise: the sort that is fastest on the clean face and up to two others, at the roomiest places that the layer leaves, and the likeliest of a few sorts of attack on the inhibitor. For each, the precursor was lowered into the layer from up to 32 starts, held with its bonds half made, and annealed. The lowest structures were climbed to saddles, or scanned along those bonds. Where the top was low, the precursor was also drawn back out by stages, to look for a higher point on its way in. DFT then converged the best path's top and its products, but didn't follow the path between them. A saddle has a negative curvature in DFT along the reacting bonds, and may have soft unstable motions besides. Where none was reached, the top is a structure that springs held, without the springs' energy, which can lie above or below the true saddle. Where the way in has a top too, the values are for the one whose free energy at 500 K is estimated to be higher, and each rate takes whichever is higher by its own method and temperature. A second learned potential also annealed some of the best structures, and its structure is used where DFT found that clearly lower. A lower pose or path, or another reaction altogether, may exist.", "warnings": "The optimiser's points go through the program's interface for dynamics, which can warn of a trajectory's energy whenever the search jumps to an unrelated structure. A real change of electronic state at a given structure shows against its single point, and is then listed as a doubt.", "states": "All of these are r²SCAN+rVV10's, unless a key names another method. An atom's number is its place in the cell, and a bonded neighbour is any atom within about 1.3 times the sum of the covalent radii, which at a saddle can be a mere contact. Energies count from the surface before the step, with any arriving gas far away. Atoms' moments are Hirshfeld's. The dipole is the whole cell's, and is positive where its positive end is on top. The room above a site is the mean distance to the inhibitors' nearest heavy atom from points 1.5, 3 and 4.5 Å above it, each counted up to 6 Å. Positions are those of the precursor and the atoms that hold it, with the vacuum along +z.", "rates": "Rates are by transition-state theory, from each named method's energies on r²SCAN+rVV10's structures, with a value for each temperature. The spread is the range of the methods' logarithms. rev-vdW-DF2 and optB88-vdW are close kin, so their agreement shows little. Gases are ideal, with their translation, rigid rotation, symmetry number and spin. Vibrations from the clean face are r²SCAN+rVV10's harmonic ones for the same sort of state without the inhibitor, so they leave out any entropy that crowding takes. Estimated vibrations come from a rule of ours, which turns a gas's rigid motions into soft vibrations and is fitted to calculated ones, so their prefactors are only typical ones. On 919 calculated states, most of them outside that fit, it misses the free energy's thermal part by 12% on average (about 13-fold in a rate at 280 °C), and by far more with bulky ligands, so it's shifted to match a like calculated state where there is one. Every site is taken to cover 0.2 nm², to match the calculated one, to ignore its neighbours and to trap each molecule that strikes it while it's empty. Desorption follows from that by detailed balance. “At once” marks a constant over kT/h, about 10¹³ s⁻¹, where this theory fails and no spread is given. A reaction's rate is how fast an unreacted site is converted for good, if that were its only reaction. A product can fall back until its by-product leaves, or until a further step uses it up, which is assumed to take a second. Only the time that a site spends unreacted is counted, so a rate can exceed that step's. A reaction with no barrier, whose product lies below the bound molecule, is taken straight from the gas, with no wait as that molecule, so its rate is an upper limit. The rate includes the wait for a molecule, so it can't exceed the collisions, and methods that all reach that limit may still differ on the barrier. Tunnelling, other conformers and a weakly bound molecule's free gliding are left out, so the spread isn't the whole error. These are single steps on an ideal face, and not rates of growth."}, "known_errors": ["This method's transition states missed our check against measurements: r²SCAN+rVV10 put 18 of 19, mostly of small molecules on silicon and metals, lower against the gas than experiments do, and was off by 0.38 eV on average (76% of their mean size, or 3.7 decades in a rate at 250 °C), and rev-vdW-DF2 by 0.30 eV (59%). A second check judged r²SCAN+rVV10's mean errors by pass marks that we fixed beforehand. Its measurements are mostly of small molecules, and its desorptions mostly of weakly bound ones, near 200 K. The 55 free-energy barriers to desorption from metals were 22% off, mostly too high, which passes, but is no better than guessing one value for all (rev-vdW-DF2 was 30% off, mostly too low, and misses). Without Au and Ag r²SCAN+rVV10's error is 32%, which would miss. The 31 on bare oxides and graphite were 18% off, which passes (rev-vdW-DF2 was 29% off, and misses). The 20 prefactors of desorption were 1.5 decades off, mostly too high, which only just passes, but is no better than guessing one value for all. The 16 free-energy barriers to a first reaction on metals were 26% off, mostly too low, which misses (rev-vdW-DF2 was 26% off, mostly too low, and misses). The 14 free-energy barriers to a layer's decomposition on metals were 51% off, mostly too high, which misses, and is no better than guessing one value for all (rev-vdW-DF2 was 50% off, and misses). The worst was four times too high, in a perfect layer that left its fragments no free site, and 3 more layers gave no value. The 10 chances that a precursor reacts at a collision were 4.2 decades off, too high in 8, which misses, and is no better than guessing one value for all (rev-vdW-DF2 was 4.0 decades off, too high in 8, and misses). About half of those references are our estimates from the dose that saturates a face, whereas the calculation is for its best site. The 12 chances that H₂ or CH₄ reacts at a collision with a metal were 1.6 decades off, too high in 12, which passes (rev-vdW-DF2 was 1.0 decades off, too high in 10, and passes). The 43 full layers' densities were 27% off, which misses. On metals the outcome was right for 42 of 43 molecules that react on heating, and 18 of 27 that leave whole, which misses. Another 5 of its slowest cases hadn't ended. No rate was checked for a precursor of Mo, Ru or Hf, on a native oxide, or for any precursor on a layer.", "The layer is one packing in a small periodic cell, on an ideal slab, and a missing molecule repeats in every cell. A real layer has a range of gaps, and boundaries and dirt, and can spread aside to make room. A co-reactant can also change it, as by hydrolysing a silane's remaining ligands. So these numbers don't say whether a real film grows. No barrier in a layer has been checked against a measurement.", "Forty cases on layers were searched again, from another seed and with twice the effort. In r²SCAN+rVV10, 76 bound states moved by 0.06 eV on average (5% of the binding), and three were lower by 0.2 to 0.9 eV. 126 reactions' tops moved by 0.15 eV (13% of their mean distance from the gas's level): 12 were lower by 0.2 to 1.3 eV, and 14 higher by 0.2 to 1.0. So the fastest rate at 250 °C moved over a hundredfold on 17 of 75 faces. Both searches share their potentials and their rules for sites, and can miss the same path.", "Outside the rates, energies are electronic ones, extrapolated to no smearing, with no zero-point, thermal or entropy terms and no spin–orbit coupling. They hold for this slab and coverage, and the slab's size wasn't varied for this case.", "These are calculated steps on ideal slabs, and no forecast of whether or where a film grows, even where the methods agree. A rule that we built on such steps called 22 of 50 published cases of selective deposition rightly (44%), where always saying “no selectivity” gets 25."], "on_the_full_layer": {"the_layer_alone": {"room_above_the_roomiest_site_Å": 2.6, "work_function_eV": 2.84, "dipole_e_Å": 1.72}, "binding": {"value": {"quantity": "adsorption energy of the whole precursor, which is negative where it binds", "eV": {"r²SCAN+rVV10": -2.8, "optB88-vdW": -2.3, "rev-vdW-DF2": -2.0, "r²SCAN+rVV10 on a finer k-mesh": -2.78}, "agreement": "The slab's 3 methods with dispersion agree on the sign, and span 0.80 eV, or 29% of r²SCAN+rVV10's value."}, "held_by": "bonding of its F to the face's Mo", "shortest_distances_Å": {"its F to the face's Mo": 2.09}, "height_of_its_Mo_above_the_undisturbed_layer's_highest_heavy_atom_Å": -0.6, "bader_charge_of_the_bound_molecule_e": -1.55}, "reactions": [{"sort": "a reaction in which its Mo–F bond parts", "equation": "MoF₆ → its products* (Mo–F parted)", "outcome": "DFT converged a saddle, which in the learned potential leads from the whole precursor to the products. That top lies below the bound precursor, so no barrier from there was found.", "doubts": ["Some of these results are doubtful; see the notes after them."], "values": [{"quantity": "energy of the saddle, from the layer and the gas apart", "eV": {"r²SCAN+rVV10": -3.53, "optB88-vdW": -3.11, "rev-vdW-DF2": -2.76, "r²SCAN+rVV10 on a finer k-mesh": -3.47}, "agreement": "The slab's 3 methods with dispersion agree on the sign, and span 0.77 eV, or 22% of r²SCAN+rVV10's value."}, {"quantity": "reaction energy with all the products on the surface, from the layer and the gas apart", "eV": {"r²SCAN+rVV10": -4.44, "optB88-vdW": -3.8, "rev-vdW-DF2": -3.45, "r²SCAN+rVV10 on a finer k-mesh": -4.4}, "agreement": "The slab's 3 methods with dispersion agree on the sign, and span 0.99 eV, or 22% of r²SCAN+rVV10's value."}], "states": [{"state": "the reaction's top", "energy_eV": -3.53, "lengths_Å": {"Mo152–F155": 2.57, "F155–Mo77": 2.15, "Mo152–Mo74": 2.8, "Mo152–F153": 2.16}, "height_of_its_Mo_above_the_undisturbed_layer's_highest_heavy_atom_Å": -2.6, "bonded_neighbours_Å": {"Mo74": "F156 2.18, 11 Mo at 2.63 to 3.22", "Mo77": "F155 2.15, 10 Mo at 2.62 to 3.14", "Mo152": "F157 1.90, F158 1.90, F154 2.00, F153 2.16, F156 2.56, Mo78 2.67, Mo74 2.80, Mo73 2.99, Mo79 3.10", "F155": "Mo77 2.15, Mo78 2.16"}, "bader_charges_e": {"Mo74": 0.2, "Mo77": 0.22, "Mo152": 1.68, "F155": -0.74}, "moments_muB": {"cell": 0.56, "Mo74": -0.05, "Mo77": 0.0, "Mo152": 0.64, "F155": 0.0}, "work_function_eV": 3.53, "dipole_e_Å": 1.12}, {"state": "the products on the surface", "energy_eV": -4.44, "lengths_Å": {"Mo152–F155": 4.32, "F155–Mo77": 2.13, "Mo152–Mo74": 2.51, "Mo152–F153": 2.09}, "height_of_its_Mo_above_the_undisturbed_layer's_highest_heavy_atom_Å": -2.8, "bonded_neighbours_Å": {"Mo74": "F156 2.28, 11 Mo at 2.51 to 3.19", "Mo77": "F155 2.13, 10 Mo at 2.63 to 3.14", "Mo152": "F158 1.96, F157 2.00, F154 2.04, F153 2.09, F156 2.23, Mo74 2.51, Mo78 2.75, Mo73 2.85, Mo79 3.12", "F155": "Mo82 2.11, Mo77 2.13"}, "bader_charges_e": {"Mo74": 0.18, "Mo77": 0.21, "Mo152": 1.62, "F155": -0.74}, "moments_muB": {"cell": 1.08, "Mo74": -0.11, "Mo77": 0.0, "Mo152": 0.99, "F155": 0.0}, "work_function_eV": 3.47, "dipole_e_Å": 1.16}], "notes_on_the_results": {"doubts": ["The search moved inhibitors by up to 1.7 Å across the face, and the energies include that. No barrier to those moves was calculated, so the layer may block more than this shows.", "Bonds that the equation doesn't show have changed in the reaction's top (Mo152–F156 parted), and its energy includes that."]}}, {"sort": "the reaction of a pose as DFT relaxed it", "equation": "MoF₆ → its products* (Mo–F parted)", "outcome": "A pose that the learned potential had reached from the gas, with springs keeping the precursor whole, reacted as DFT relaxed it. No barrier before that pose was searched for.", "doubts": ["Some of these results are doubtful; see the notes after them."], "values": [{"quantity": "reaction energy with all the products on the surface, from the layer and the gas apart", "eV": {"r²SCAN+rVV10": -4.08, "optB88-vdW": -3.58, "rev-vdW-DF2": -3.21, "r²SCAN+rVV10 on a finer k-mesh": -4.03}, "agreement": "The slab's 3 methods with dispersion agree on the sign, and span 0.87 eV, or 21% of r²SCAN+rVV10's value."}], "states": [{"state": "the products on the surface", "energy_eV": -4.08, "height_of_its_Mo_above_the_undisturbed_layer's_highest_heavy_atom_Å": -2.7, "bonded_neighbours_Å": {"Mo152": "F157 1.92, F158 1.95, F154 2.04, F153 2.10, F156 2.22, Mo74 2.57, Mo78 2.86, Mo73 2.89, Mo79 3.08"}, "bader_charges_e": {"Mo152": 1.7}, "moments_muB": {"cell": 1.06, "Mo152": 0.98}, "work_function_eV": 3.64, "dipole_e_Å": 1.02}], "positions_Å": {"the products on the surface": "Mo70 3.44 5.97 12.65; Mo73 1.13 8.14 12.65; Mo74 0.82 5.37 12.55; Mo77 -1.10 10.30 12.56; Mo78 -1.56 7.54 12.60; Mo79 -1.79 4.93 12.77; Mo82 -3.86 9.65 12.56; Mo152 0.01 6.47 14.73; F153 -1.42 4.94 14.88; F154 1.17 8.15 14.81; F155 -2.26 9.32 14.04; F156 2.06 5.71 14.37; F157 -1.39 7.50 15.54; F158 0.60 5.90 16.50"}, "notes_on_the_results": {"doubts": ["The search moved inhibitors by up to 1.7 Å across the face, and the energies include that. No barrier to those moves was calculated, so the layer may block more than this shows."]}}], "not_searched": ["No further reaction was searched, since in the learned potential the precursor reacts freely with the face itself."], "rates": {"celsius": [250, 400, 550], "gas_pressure_Pa": 10, "log10_collisions_with_a_site_per_second": [4.2, 4.1, 4.1], "the_whole_molecule": {"vibrations": "estimated", "entropy_of_adsorption_J_per_mol_K_at_400_C_and_1_bar": -159, "desorption": {"log10_prefactor_per_second_at_400_C": 16.2, "arrhenius_activation_energy_eV_at_400_C": {"r²SCAN+rVV10": 2.69, "rev-vdW-DF2": 1.89, "optB88-vdW": 2.2}, "log10_rate_constant_per_second": {"r²SCAN+rVV10": [-9.7, -3.9, -0.3], "rev-vdW-DF2": [-2.1, 2.0, 4.6], "optB88-vdW": [-5.0, -0.2, 2.8], "spread": [7.6, 5.9, 4.9]}}, "log10_share_of_sites_taken_if_it_did_not_react": {"r²SCAN+rVV10": [0.0, 0.0, 0.0], "rev-vdW-DF2": [0.0, 0.0, -0.6], "optB88-vdW": [0.0, 0.0, 0.0], "spread": [0.0, 0.0, 0.6]}}, "reactions": [{"equation": "MoF₆ → its products* (Mo–F parted)", "vibrations": "from the clean face and estimated", "over_its_transition_state_from_the_bound_molecule": {"log10_rate_constant_per_second": {"r²SCAN+rVV10": ["at once", "at once", "at once"], "rev-vdW-DF2": ["at once", "at once", "at once"], "optB88-vdW": ["at once", "at once", "at once"]}}, "log10_rate_per_site_per_second_if_it_were_the_only_reaction": {"r²SCAN+rVV10": [4.2, 4.1, 4.1], "rev-vdW-DF2": [4.2, 4.1, 4.1], "optB88-vdW": [4.2, 4.1, 4.1], "spread": [0.0, 0.0, 0.0]}}, {"equation": "MoF₆ → its products* (Mo–F parted)", "note": "No barrier was found on the path to its product, so its rate is an upper limit.", "vibrations": "estimated", "log10_chance_that_a_colliding_molecule_reacts_before_it_leaves": {"r²SCAN+rVV10": [0.0, 0.0, 0.0], "rev-vdW-DF2": [0.0, 0.0, 0.0], "optB88-vdW": [0.0, 0.0, 0.0], "spread": [0.0, 0.0, 0.0]}, "log10_rate_per_site_per_second_if_it_were_the_only_reaction": {"r²SCAN+rVV10": [4.2, 4.1, 4.1], "rev-vdW-DF2": [4.2, 4.1, 4.1], "optB88-vdW": [4.2, 4.1, 4.1], "spread": [0.0, 0.0, 0.0]}}]}}, "on_the_layer_with_one_molecule_missing": {"the_layer_alone": {"room_above_the_roomiest_site_Å": 4.4, "work_function_eV": 3.23, "dipole_e_Å": 1.4}, "binding": {"value": {"quantity": "adsorption energy of the whole precursor, which is negative where it binds", "eV": {"r²SCAN+rVV10": -4.02, "optB88-vdW": -3.49, "rev-vdW-DF2": -3.16, "r²SCAN+rVV10 on a finer k-mesh": -4.01}, "agreement": "The slab's 3 methods with dispersion agree on the sign, and span 0.86 eV, or 21% of r²SCAN+rVV10's value."}, "held_by": "bonding of its F to the face's Mo", "shortest_distances_Å": {"its F to the face's Mo": 2.08}, "height_of_its_Mo_above_the_undisturbed_layer's_highest_heavy_atom_Å": -1.3, "bader_charge_of_the_bound_molecule_e": -1.66}, "reactions": [{"sort": "a reaction in which its Mo–F bond parts", "equation": "MoF₆ → MoF₄* + F* + F*"}, {"sort": "the reaction of a pose as DFT relaxed it", "equation": "MoF₆ → its products* (Mo–F parted)", "outcome": "A pose that the learned potential had reached from the gas, with springs keeping the precursor whole, reacted as DFT relaxed it. No barrier before that pose was searched for.", "values": [{"quantity": "reaction energy with all the products on the surface, from the layer and the gas apart", "eV": {"r²SCAN+rVV10": -5.88, "optB88-vdW": -5.25, "rev-vdW-DF2": -5.02, "r²SCAN+rVV10 on a finer k-mesh": -5.89}, "agreement": "The slab's 3 methods with dispersion agree on the sign, and span 0.86 eV, or 15% of r²SCAN+rVV10's value."}], "states": [{"state": "the products on the surface", "energy_eV": -5.88, "height_of_its_Mo_above_the_undisturbed_layer's_highest_heavy_atom_Å": -2.6, "bonded_neighbours_Å": {"Mo131": "F137 1.90, F133 2.02, F136 2.04, F135 2.06, Mo72 2.49, Mo69 2.84, Mo68 2.90, Mo73 3.13"}, "bader_charges_e": {"Mo131": 1.46}, "moments_muB": {"cell": 0.88, "Mo131": 0.87}, "work_function_eV": 3.53, "dipole_e_Å": 1.13}], "positions_Å": {"the products on the surface": "Mo68 4.19 11.31 12.74; Mo69 3.89 8.57 12.63; Mo71 1.98 13.57 12.58; Mo72 1.58 10.78 12.64; Mo73 1.14 8.03 12.76; Mo75 -0.37 15.65 12.61; Mo76 -0.81 12.93 12.58; Mo77 -1.19 10.19 12.58; Mo131 2.60 9.95 14.75; F132 0.31 13.93 14.10; F133 4.00 8.50 14.75; F134 -0.19 11.30 14.03; F135 1.30 8.37 14.90; F136 4.14 11.29 14.91; F137 1.61 11.02 15.97"}}], "not_searched": ["No further reaction was searched, since in the learned potential the precursor reacts freely with the face itself."], "note_on_the_rates": "The bound precursor hardly leaves at these temperatures, so its metal is taken up however slowly it then reacts.", "rates": {"celsius": [250, 400, 550], "gas_pressure_Pa": 10, "log10_collisions_with_a_site_per_second": [4.2, 4.1, 4.1], "the_whole_molecule": {"vibrations": "estimated", "entropy_of_adsorption_J_per_mol_K_at_400_C_and_1_bar": -159, "desorption": {"log10_prefactor_per_second_at_400_C": 16.2, "arrhenius_activation_energy_eV_at_400_C": {"r²SCAN+rVV10": 3.91, "rev-vdW-DF2": 3.05, "optB88-vdW": 3.38}, "log10_rate_constant_per_second": {"r²SCAN+rVV10": [-21.5, -13.0, -7.7], "rev-vdW-DF2": [-13.2, -6.6, -2.5], "optB88-vdW": [-16.4, -9.1, -4.5], "spread": [8.3, 6.4, 5.2]}}, "log10_share_of_sites_taken_if_it_did_not_react": {"r²SCAN+rVV10": [0.0, 0.0, 0.0], "rev-vdW-DF2": [0.0, 0.0, 0.0], "optB88-vdW": [0.0, 0.0, 0.0], "spread": [0.0, 0.0, 0.0]}}, "reactions": [{"equation": "MoF₆ → MoF₄* + F* + F*"}, {"equation": "MoF₆ → its products* (Mo–F parted)", "note": "No barrier was found on the path to its product, so its rate is an upper limit.", "vibrations": "estimated", "log10_chance_that_a_colliding_molecule_reacts_before_it_leaves": {"r²SCAN+rVV10": [0.0, 0.0, 0.0], "rev-vdW-DF2": [0.0, 0.0, 0.0], "optB88-vdW": [0.0, 0.0, 0.0], "spread": [0.0, 0.0, 0.0]}, "log10_rate_per_site_per_second_if_it_were_the_only_reaction": {"r²SCAN+rVV10": [4.2, 4.1, 4.1], "rev-vdW-DF2": [4.2, 4.1, 4.1], "optB88-vdW": [4.2, 4.1, 4.1], "spread": [0.0, 0.0, 0.0]}}]}}, "run_times": ["annealing of the layer with the learned potential PET-MAD and D3(BJ), 2 runs (130 to 151 atoms): 316 to 1,218 s each on 16 vCPUs (AMD EPYC, Intel Xeon).", "search for the precursor's poses on the layer with the learned potential PET-MAD and D3(BJ), 2 runs (137 to 158 atoms): 659 to 1,053 s each on 16 vCPUs (AMD EPYC).", "search for the precursor's reaction in the layer with the learned potential PET-MAD and D3(BJ), 2 runs (137 to 158 atoms): 2,189 to 3,358 s each on 16 vCPUs (AMD EPYC, Intel Xeon).", "r²SCAN+rVV10 relaxation of a molecule in the DFT code, with the learned potential PET-MAD choosing the steps (7 atoms): 32 s on 8 vCPUs (AMD EPYC).", "r²SCAN+rVV10 single point of a molecule in the DFT code, with a search for lower electronic states, 2 runs (7 atoms): 32 to 85 s each on 8 vCPUs (AMD EPYC).", "r²SCAN+rVV10 relaxation, with the learned potential PET-MAD choosing the steps, 12 runs (130 to 158 atoms): 67 to 1,344 s each on 16 vCPUs (AMD EPYC, Intel Xeon).", "anneals by molecular dynamics, and relaxations with a learned potential, and not DFT, 4 runs (137 to 158 atoms): 102 to 173 s each on one shared H100.", "r²SCAN+rVV10 single point, with a search for lower electronic states, 10 runs (130 to 158 atoms): 1,166 to 4,471 s each on 16 vCPUs (AMD EPYC, Intel Xeon).", "r²SCAN+rVV10 relaxation, with the learned potential PET-MAD choosing the steps, 5 runs (137 to 158 atoms): 491 to 2,791 s each on 32 vCPUs (AMD EPYC, Intel Xeon).", "r²SCAN+rVV10 single point, with a search for lower electronic states, 9 runs (130 to 158 atoms): 472 to 3,453 s each on 32 vCPUs (AMD EPYC, Intel Xeon).", "r²SCAN+rVV10 search for a saddle in the DFT code, with the learned potential PET-MAD choosing the steps, 3 runs (137 to 158 atoms): 639 to 3,216 s each on 16 vCPUs (AMD EPYC).", "r²SCAN+rVV10 search for a saddle in the DFT code, with the learned potential PET-MAD choosing the steps (158 atoms): 6,332 s on 32 vCPUs (AMD EPYC).", "rev-vdW-DF2 single point, with a search for lower electronic states, 3 runs (130 to 151 atoms): 532 to 715 s each on 16 vCPUs (AMD EPYC).", "optB88-vdW single point, with a search for lower electronic states, 3 runs (130 to 151 atoms): 646 to 3,238 s each on 16 vCPUs (AMD EPYC, Intel Xeon).", "rev-vdW-DF2 single point of a molecule in the DFT code, with a search for lower electronic states (7 atoms): 16 s on 8 vCPUs (AMD EPYC).", "optB88-vdW single point of a molecule in the DFT code, with a search for lower electronic states (7 atoms): 19 s on 8 vCPUs (AMD EPYC).", "rev-vdW-DF2 single point, with a search for lower electronic states, 7 runs (137 to 158 atoms): 294 to 1,271 s each on 32 vCPUs (AMD EPYC, Intel Xeon).", "optB88-vdW single point, with a search for lower electronic states, 7 runs (137 to 158 atoms): 255 to 1,060 s each on 32 vCPUs (AMD EPYC, Intel Xeon).", "r²SCAN+rVV10 single point, with a search for lower electronic states, 7 runs (137 to 158 atoms): 721 to 1,887 s each on 60 vCPUs (AMD EPYC, Intel Xeon)."]}